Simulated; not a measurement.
{"formula": "MgFeRhO4", "space_group": "P4_122", "property": "altermagnetism and spin splitting", "method": {"name": "r²SCAN+U (U = 2.5 eV on Fe)", "program": "dft", "known_error": "Its classing of a given order agreed with a second analysis for all 137 antiferromagnets in our tests, and r²SCAN overstated the largest splitting by 40% in the one metal that we set against photoemission (Yang et al., arXiv:2405.12575)."}, "notes": ["The remaining notes are on the crystal's structure and ground state.", "In our tests on oxides, the gap in r²SCAN with a U missed measured ones by 0.5 eV on average, and was about as often too wide as too narrow.", "r²SCAN+U can choose the wrong magnetic order, or give one to a crystal that really has none."], "structure": {"cell": {"a": 5.952, "c": 8.44}, "sites": [["Mg", "4a", 0, 0.2451, 0], ["Fe", "4c", 0.2516, 0.2516, 0.375], ["Rh", "4b", 0.5, 0.2453, 0], ["O", "8d", 0.0089, 0.2531, 0.7544], ["O", "8d", 0.2523, 0.4859, 0.9916]], "relaxed_in": "r²SCAN+U (U = 2.5 eV on Fe)", "starting_structure": "a calculated one from the Open Quantum Materials Database"}, "values": {"is_altermagnet": true, "largest_spin_moment_within_a_sphere_μB": 3.76, "wave_type": "d", "mean_splitting_in_the_top_1_eV_of_filled_states_eV": 0.017, "mean_splitting_in_the_bottom_1_eV_of_empty_states_eV": 0.02, "largest_splitting_in_those_filled_states_eV": 0.089, "is_clearly_below_other_sorts_of_order": true, "best_other_order_less_best_altermagnet_meV_per_magnetic_atom": 3.8}, "ground_state": {"method": "r²SCAN+U", "program": "dft", "energy_above_hull_meV_per_atom": 0, "magnetic_order": "antiferromagnetic"}, "notes_on_the_results": {"notes": ["In the calculated order, spins are opposed in all of the Fe–Fe pairs at 3.63 Å and in all at 3.66 Å. The real crystal's pattern can be another.", "It is an altermagnet, of d-wave type. No translation or inversion takes one spin's atoms to the other's, but a fourfold screw rotation does. So the two spins' bands are split, with a sign that changes across two surfaces through Γ. Of the orders that were searched, the best that isn't an altermagnet lies 3.8 meV per Fe higher. That compares the best order of each sort on the structure and k-points of the search's rougher runs, and so leaves out what each gains by relaxing. An order that alternates from cell to cell is no altermagnet. For each of the 5 distinct ways to double the cell, the one that is most like this order was also run, with no atom moved from this order's own relaxed structure. The lowest of those, which alternates across the (100) planes, lies 3.8 meV per Fe higher. The energy that is given for the best other order counts the lowest of the doubled cells too.", "The splittings leave out spin–orbit coupling, and are between each band and the same band of the other spin at its k-point. A mean splitting is over a mesh of 251 k-points that is skewed to keep off the planes where symmetry allows no splitting. The largest splitting found in the top 1 eV of the filled states is 0.089 eV, between −0.38 and −0.29 eV from the valence top, at a point near k = (0.22, 0.2, 0.09). Bands are paired in order of energy, which understates a splitting where they cross. Here k is in the reciprocal axes of the conventional cell."]}, "run_times": {"this_property": ["r²SCAN+U single point with band energies (28 atoms, 150 k-points, bands at 125 k-points, spin-polarised): 85 s on 16 vCPUs (AMD EPYC).", "r²SCAN+U single point, 6 runs (spin-polarised): from 18 s (28 atoms, 64 k-points) to 51 s (56 atoms, 32 k-points) on 16 vCPUs (AMD EPYC), summing to 4.0 min.", "Together these used 86 vCPU-minutes."]}}